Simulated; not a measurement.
{"formula": "Ba3Y2F12", "space_group": "P4/mbm", "property": "lattice thermal conductivity", "of": {"temperature_K": 600}, "method": {"name": "the phonons' Boltzmann equation with three-phonon, four-phonon and isotope scattering, and wave-like tunnelling between branches, on forces from r²SCAN", "program": "The DFT code, phono3py 4.13 and FourPhonon 1.3, with our own scripts for the force constants", "known_error": "In our tests near 300 K, some in PBEsol, crystals that were too anharmonic for this method or had imaginary modes came out at 0.3 to 4 times the measured value."}, "notes": ["The crystal is taken as perfectly ordered, and any mixing of its elements on one kind of site, as in a solid solution, would usually lower the conductivity, and greatly if their masses differ widely.", "An element's sites are numbered in the order in which the structure lists them.", "Wavevectors q are in the reciprocal axes of the conventional cell.", "The remaining notes are on the crystal's structure and ground state.", "The gap of a halide in r²SCAN is typically 25 to 35% too narrow, by our tests."], "caution": "Some of these results are doubtful; see the notes after them.", "values": {"conductivity_W_per_m_K": null}, "structure": {"cell": {"a": 9.624, "c": 5.755}, "sites": [["Ba", "2a", 0, 0, 0], ["Ba", "4h", 0.1785, 0.6785, 0.5], ["Y", "4g", 0.3661, 0.8661, 0], ["F", "4f", 0, 0.5, 0.2332], ["F", "4g", 0.198, 0.698, 0], ["F", "16l", 0.0608, 0.2189, 0.2622]], "relaxed_in": "r²SCAN", "starting_structure": "a calculated one from the Materials Project"}, "ground_state": {"method": "r²SCAN", "program": "dft", "energy_above_hull_meV_per_atom": 30, "magnetic_order": "none"}, "notes_on_the_results": {"notes": ["The conductivity isn't settled, since at 600 K the calculated widths of its phonons are on average 14.8% of their frequencies, and we trust this perturbation theory only up to 8%. The fitted force constants give no imaginary phonon.", "The solution itself came to 0.82 W/(m K), as a mean over directions. That and the figures below may be far off, and count as no values. In our tests, crystals that were too anharmonic mostly came out at 0.4 to 0.9 times their measured conductivities, but CuI at 4 times. The force constants were fitted to the forces in 44 randomly displaced supercells, with Born charges found by perturbation theory with r²SCAN.", "By direction, the solution came to 0.79 W/(m K) in the plane of a and b, and 0.87 along c.", "The heat capacity is 2.56 MJ/(m³ K). In displacements as large as classical thermal motion's, the cubic forces are 27% of the harmonic ones. The strongest bonds set that figure, which says little of a loosely held atom. Over all the modes, most of which carry little heat, the phonons' widths are on average 14.8% of their frequencies. Four-phonon collisions make 19% of the scattering of those that carry the heat.", "Half of the heat is carried by phonons below 49 cm⁻¹, and nine tenths below 371, in a spectrum that reaches 477. Half is carried by free paths of over 1.7 nm, in modes that hold 1.3% of the heat capacity. Half is carried by phonons that are faster than 1.8 km/s, and half by those that live longer than 1.0 ps. These medians follow whichever modes still carry the heat, so more scattering can raise them.", "By frequency, in steps of 50 cm⁻¹ from zero, the shares of the heat are 50, 16, 7, 4, 3, 3, 4, 7 and 4%, with 2% above 450. By branch, counted from the lowest at each wavevector, the first 6 carry 11, 18, 19, 5, 3 and 1%, and the other 96 together 43%.", "These are the 8 modes with the largest shares of the heat on this mesh of 175 wavevectors, each with its number of equivalent wavevectors, its frequency, speed and lifetime, and their joint share: branch 3 at q = (1/5, 0, 0), ×4, 28 cm⁻¹, 3.7 km/s, 3.8 ps, 5.4%; branch 3 at q = (0, 0, 1/7), ×2, 38 cm⁻¹, 4.4 km/s, 3.6 ps, 4.5%; branch 3 at q = (1/5, 0, 1/7), ×8, 45 cm⁻¹, 3.7 km/s, 1.7 ps, 4.5%; branch 2 at q = (1/5, 0, 0), ×4, 14 cm⁻¹, 2.0 km/s, 10 ps, 4.1%; branch 2 at q = (1/5, 0, 1/7), ×8, 24 cm⁻¹, 2.1 km/s, 4.1 ps, 3.6%; branch 3 at q = (1/5, 1/5, 0), ×4, 38 cm⁻¹, 3.4 km/s, 2.6 ps, 2.8%; branch 4 at q = (1/5, 1/5, 1/7), ×8, 51 cm⁻¹, 3.4 km/s, 1.3 ps, 2.5%; branch 2 at q = (1/5, 1/5, 1/7), ×8, 28 cm⁻¹, 2.0 km/s, 3.5 ps, 2.3%. The modes nearest Γ also stand for the longer waves that the mesh misses, so their shares, and those of the lowest frequencies, depend on the mesh. The four-phonon rates are sampled at random, so the lifetime and share of a mode that is scattered mostly that way can be far off.", "It would be 10% higher without four-phonon scattering, the same with one isotope of each element, and the same by relaxation times. Tunnelling between modes gives 64% of it, or 0.52 W/(m K), which is left out of the shares of the heat above. Our own correction for the longest sound waves, which phono3py's mesh samples poorly, gives 5% of the conductivity. In grains of 100 nm, whose walls scatter every phonon, it is 0.80 W/(m K), or 98% as much. That includes 0.52 W/(m K) of tunnelling, which was calculated again with the walls' scattering added to the modes' widths. Of the heat in those grains, tunnelling aside, half is carried below 51 cm⁻¹ and nine tenths below 377, and the lowest three branches carry 46%. With tunnelling, the conductivity within such a grain is 0.78 W/(m K) along a, 0.78 along b and 0.86 along c. Tunnelling isn't calculated again for the mean values without four-phonon scattering and with one isotope of each element, but is held at 0.52 W/(m K).", "By the fitted force constants, the lowest optical mode at Γ is 52 cm⁻¹, moving the atoms mostly perpendicular to c, with 57% of its kinetic energy on Ba (57% on Ba2) and 41% on F (24% on F2 and 17% on F3); and the lowest mode of the waves that double the cell, at Z, is 33 cm⁻¹, moving the atoms mostly perpendicular to c, with 39% of its kinetic energy on Ba (34% on Ba1), 38% on Y and 23% on F (17% on F3). Under 40 cm⁻¹ the fit can be off by tens of cm⁻¹, and can hide a weak instability. A mode can be low because its atoms are heavy, so these shares needn't show which atom is held most loosely.", "At 600 K its phonons are strongly damped. Heat then also shifts their frequencies, which is left out, and can change the value by a third or more.", "A separate calculation of its harmonic spectrum, by frozen waves, found no imaginary mode at its own wavevectors."]}, "run_times": {"this_property": ["Drawing of randomly displaced supercells: 3 s on 4 vCPUs (AMD EPYC).", "r²SCAN single point, 48 runs: from 12 s (102 atoms, 4 k-points) to 64 s (170 atoms, 4 k-points) on 16 vCPUs, summing to 19 min.", "r²SCAN DFPT permittivity and Born charges with their ground state (34 atoms, 16 k-points, further k-points of its own for the field's response): 25 s on 16 vCPUs (AMD EPYC).", "phono3py and FourPhonon, phonon Boltzmann transport with three-phonon scattering and randomly sampled four-phonon processes, after a fit of force constants to given forces (34 atoms, 175 three-phonon q-points): 4.4 min on 16 vCPUs (AMD EPYC).", "Together these used 6.4 vCPU-hours."]}}